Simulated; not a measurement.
{"formula": "Ba4MgSi2N6", "space_group": "Fddd", "property": "point defect", "of": {"defect": "C on N's site", "site": ["N", "16f", 0.125, 0.5099, 0.125]}, "method": {"name": "r²SCAN supercell at one k-point, searched from several starting structures in PBEsol, relaxed in VASP, given its energies by single points in our DFT code, corrected for its size, and set against HSE06's band edges", "program": "VASP 6.6.1 for the supercells' structures, with our DFT code for their energies, our DFT code for the band edges and the permittivity, and pydefect 0.10.1 for the correction", "known_error": "Twenty-four acceptors' levels were 0.26 eV from measured ones on average, and mostly too deep; formation energies were 0.5 eV off for Schottky and Frenkel pairs, nearly all in halides, and a like calculation of neutral oxygen vacancies was 0.8 eV off. All those tests but the oxygen vacancies' had VASP's energies for the supercells, and not our DFT code's. The cells weren't relaxed again in our DFT code, which would usually change the energies only slightly. A capture's relaxation and emission peak are more sensitive to that."}, "notes": ["N₂ is taken as no richer than at 1000 K and 1 bar, and all else is at 0 K.", "The remaining notes are on the crystal's structure and ground state.", "The gap in r²SCAN is typically 20 to 30% too narrow, by our tests."], "caution": "Some of these results are doubtful; see the notes after them.", "structure": {"origin_choice": 2, "cell": {"a": 7.89, "b": 11.363, "c": 20.414}, "sites": [["Ba", "16g", 0.125, 0.125, 0.2938], ["Ba", "16g", 0.125, 0.125, 0.4749], ["Mg", "8a", 0.125, 0.125, 0.125], ["Si", "16e", 0.4671, 0.125, 0.125], ["N", "16f", 0.125, 0.5099, 0.125], ["N", "32h", 0.0855, 0.3705, 0.4431]], "relaxed_in": "r²SCAN", "starting_structure": "a calculated one from the Materials Project"}, "values": {"host_band_gap_eV": 2.56, "stable_charges": [1, 0, -1], "transition_levels": [{"charges": "+1/0", "above_valence_band_eV": null, "below_conduction_band_eV": null}, {"charges": "0/-1", "above_valence_band_eV": 1.2, "below_conduction_band_eV": 1.35}], "formation_energy_with_fermi_level_at_valence_band_top_eV": {"+1": null, "0": 1.96, "-1": 3.16}, "formation_energy_with_fermi_level_in_mid_gap_eV": 1.88, "growth_for_these_energies": {"favours_the_defect": "most", "chemical_potentials_from_elements_at_0_K_eV": {"C": -0.23, "N": -1.81}, "in_equilibrium_with": ["solid BaSiN₂ from the Materials Project", "solid Ba₂C₃ from our own calculations", "solid Ba₃N from the Materials Project", "solid BaMg₃SiN₄ (structure by analogy)"]}, "unpaired_electrons": {"+1": null, "0": 1, "-1": 0}, "capture_of_a_carrier": {"charge_before": 0, "captures": "electron", "zero_phonon_line_eV": 1.35, "relaxation_energy_eV": 0.52, "mean_phonon_energy_meV": 60, "huang_rhys_factor": 8.7, "classical_barrier_to_nonradiative_capture_eV": 0.33, "emission_peak_if_radiative_eV": 0.83, "emission_width_at_300_K_eV": 0.46}}, "ground_state": {"method": "r²SCAN", "program": "our DFT code", "energy_above_hull_meV_per_atom": 0, "magnetic_order": "none"}, "notes_on_the_results": {"notes": ["Charges from +1 to −1 were calculated, in a supercell of 78 atoms whose images lie 11.4 Å apart. There, at one mean-value k-point, away from Γ, VASP relaxed ten defect structures with PBEsol, and then, with r²SCAN, the best at each charge that the defect held. A relaxation stops, often at its first step in the second functional, once it is predicted to gain under 4 meV more in the first or 8 meV in the second, and that gain is counted. One that runs out of steps may have up to 50 meV left. The size correction (after Kumagai and Oba) uses a static permittivity of 19 to 26 by axis. Of two sites it is on the one that is lowest at a charge of −1, by 0.52 eV in PBEsol. Its other charges were started only there, and on another site its levels may differ.", "Aligned by the mean electrostatic potential, HSE06's valence-band top lies 0.51 eV below r²SCAN's, and its conduction-band bottom 0.16 eV above r²SCAN's, whose gap is 1.89 eV with the supercell's settings. Unless it is said below, a deep level stays put while those edges move, so its depth changes by that edge's shift.", "The formation energies and levels are from single points in our DFT code with r²SCAN, at the same k-point, on the structures that VASP relaxed: the perfect cell's and the defect's at charges of +1, 0 and −1, and also as the trapped hole distorts it. The elements' energies are our DFT code's too, as the chemical potentials are. The structures, the spins, the orbitals that decide which states count and the relaxation that follows a capture are VASP's. So are r²SCAN's own gap and band edges above.", "At a charge of −1, it has 2 Si at 1.89 Å, where N had 2 Si at 1.81 Å. At a charge of 0, with one unpaired electron and 52% of the atoms' spin on one C, it has 2 Si at 1.92 Å, where N had 2 Si at 1.81 Å. At a charge of +1, it has 2 Si at 1.91 Å, where N had 2 Si at 1.81 Å.", "At a charge of 0 the defect can capture an electron from the conduction-band bottom, which frees 1.35 eV. The atoms then move, by 2.3 amu^½ Å in mass-weighted distance, and give 0.52 eV to phonons, so the emission peaks at 0.83 eV. Of that relaxation, 0.22 eV is the correction for the cell's size, mostly for the ions' polarisation beyond it. The motion and its forces are only those within the cell. By the forces that set off that motion, the phonons' mean energy is 60 meV, and so the Huang–Rhys factor is 8.7. That makes the band 0.42 eV wide at half its height in the cold, and 0.46 eV at 300 K. The two states' parabolas cross 0.33 eV up, which is the classical barrier to capture without light. Any error in HSE06's gap passes into these energies. Stiff modes rule the phonons' mean energy, so the Huang–Rhys factor is a lower bound. In our tests in GaN, this method's emission peaks were 0.15 to 0.9 eV too low.", "The level (+1/0) lies inside r²SCAN's own valence band, and would leave the gap if it moved with that edge to HSE06's. Only the nearest neighbours are listed, so longer bonds may be left out. HSE06 often makes so wide a gap too narrow, by a few tenths of an eV or, in the widest, by over 2 eV, so levels may lie further from one edge or both than is given, and one just inside the true gap may be missed. The edges' error also passes into the formation energies of charged states, and of those with a shallow or localised carrier.", "With two or more holes, this defect may have a lower structure than the search found, since the atoms around it can then bond or move in more ways than were tried. So the values that this is likeliest to change aren't given, and the others are for the structures that were found."]}, "run_times": {"this_property": ["Our DFT code, r²SCAN single point, 6 runs: from 19 s (26 atoms, 24 k-points) to 2.0 min (78 atoms, 1 k-point, spin-polarised) on 4 vCPUs, summing to 5.6 min.", "Our DFT code, HSE06 single point with band energies (26 atoms, 24 k-points, bands at 3 k-points): 3.1 min on 16 vCPUs (AMD EPYC).", "Our DFT code, r²SCAN single point with band energies (26 atoms, 63 k-points, bands at 4 k-points): 8 s on 16 vCPUs (AMD EPYC).", "Our DFT code, r²SCAN single point with band energies (26 atoms, 63 k-points, bands at 13 k-points): 1.9 min on 4 vCPUs (Intel Xeon).", "Our DFT code, r²SCAN DFPT Γ-point phonons, permittivity and Born charges with their ground state (26 atoms, 45 k-points, further k-points of its own for the field's response): 74 s on 16 vCPUs (AMD EPYC).", "pydefect, finite-size charge corrections, 18 runs: 2 to 5 s each on 4 vCPUs, summing to 47 s.", "Its runs, timed or not, include those on the perfect crystal, and any on an element, but not those behind its hull of competing phases."]}}